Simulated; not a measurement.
{"formula": "Tl2BiAuCl6", "space_group": "P1", "property": "Bader charges", "method": {"name": "r²SCAN+rVV10, with Bader's analysis of the density", "program": "our DFT code", "known_error": "In our tests on over 100 crystals, our DFT code's and VASP's mean charges of an element differed by 0.01 e in the median, and by about 0.3 e at most, in perchlorates, where our DFT code's match a calculation with all the electrons."}, "notes": ["Sites are numbered by element in the order of the structure's list, and are given only where an element's atoms differ by 0.05 e or more.", "A Bader charge is not an oxidation state: in a salt it's usually smaller, and in an alloy it also counts how the atoms share the space.", "Our own script averages the atoms' charges, and gives any maximum of the density on a bond between two like atoms of a non-metal or metalloid to those atoms.", "The values leave out spin–orbit coupling.", "The remaining notes are on the crystal's structure and ground state.", "Without spin–orbit coupling, the gap in r²SCAN+rVV10 of a compound of Pb, Bi or Po can be far wider than the real one, as it is in PbTe and Bi₂Te₃.", "With spin–orbit coupling a gap in r²SCAN+rVV10 is usually too narrow, so it needn't be nearer the real one than the gap without."], "caution": "The crystal's structure or ground state is in some doubt; see the notes after the results.", "structure": {"cell": {"a": 7.397, "b": 7.154, "c": 7.518, "alpha": 84.6, "beta": 119.62, "gamma": 120.92}, "sites": [["Tl", "1a", 0, 0, 0], ["Tl", "1a", 0.0989, 0.5302, 0.5975], ["Bi", "1a", 0.5791, 0.7577, 0.3284], ["Au", "1a", 0.3461, 0.2494, 0.8065], ["Cl", "1a", 0.1017, 1.0299, 0.4764], ["Cl", "1a", 0.1078, 0.4886, 0.1589], ["Cl", "1a", 0.5261, 0.927, -0.0195], ["Cl", "1a", 0.6139, 0.4533, 0.1449], ["Cl", "1a", 0.6289, 0.056, 0.5515], ["Cl", "1a", 0.7162, 0.5787, 0.6647]], "relaxed_in": "r²SCAN+rVV10", "starting_structure": "a calculated one from the Alexandria database"}, "values": {"mean_charges_e": {"Tl": 0.76, "Bi": 1.72, "Au": 0.34, "Cl": -0.6}, "charges_of_unlike_sites_e": {"Cl1": -0.52, "Cl2": -0.62, "Cl3": -0.65, "Cl4": -0.52, "Cl5": -0.63, "Cl6": -0.64}, "mean_basin_volumes_Å3": {"Tl": 31.6, "Bi": 20.3, "Au": 25.3, "Cl": 30.2}}, "ground_state": {"method": "r²SCAN+rVV10", "program": "our DFT code", "energy_above_hull_meV_per_atom": 64, "magnetic_order": "none"}, "notes_on_the_results": {"notes": ["The remaining notes are on the crystal's structure and ground state.", "The crystal's relaxation moved far from the starting structure."]}, "run_times": {"this_property": ["Our DFT code, r²SCAN+rVV10 single point with Bader charges (10 atoms, 150 k-points): 24 s on 16 vCPUs (Intel Xeon)."]}}